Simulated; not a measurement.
{"formula": "WO2Cl2", "space_group": "Pmc2_1", "property": "point defect", "of": {"defect": "Ta on W's site"}, "method": {"name": "r²SCAN+rVV10 supercell at one k-point, searched from several starting structures in PBEsol, corrected for its size, and set against HSE06's band edges", "program": "VASP 6.6.1, with our DFT code for the band edges and the permittivity, and pydefect 0.10.1 for the correction", "known_error": "Twenty-four acceptors' levels were 0.26 eV from measured ones on average, and mostly too deep; formation energies were 0.5 eV off for Schottky and Frenkel pairs, nearly all in halides, and a like calculation of neutral oxygen vacancies was 0.8 eV off."}, "notes": ["Charges from +3 to −1 were calculated, in a supercell of 50 atoms whose images lie 10.9 Å apart. There, at one mean-value k-point, away from Γ, VASP relaxed 17 defect structures with PBEsol, and then, with r²SCAN+rVV10, the best at each charge that the defect held. A relaxation stops, often at its first step in the second functional, once it is predicted to gain under 4 meV more in the first or 8 meV in the second, and that gain is counted. One that runs out of steps may have up to 50 meV left. The size correction (after Kumagai and Oba) uses a static permittivity of 3.9 to 8.9 by axis.", "This Ta has no valence electron left to give once the defect's charge is −1, so at +1 and +3 the further holes are on the host's atoms. Only the nearest neighbours are listed, so longer bonds may be left out.", "Spin–orbit coupling is left out, though it is strong in the 5d shell of Ta, so any level or spin that involves that shell is less sure.", "The remaining notes are on the crystal's structure and ground state.", "The gap in r²SCAN+rVV10 is typically 20 to 30% too narrow, by our tests."], "caution": "Some of these results are doubtful; see the notes after them.", "structure": {"cell": {"a": 7.978, "b": 3.865, "c": 7.623}, "sites": [["W", "2a", 0, 0.0554, 0], ["O", "2a", 0, 0.0071, 0.2308], ["O", "2a", 0, 0.4925, 0.483], ["Cl", "4c", 0.2838, 0.0165, 0.4664]], "relaxed_in": "r²SCAN+rVV10", "starting_structure": "a calculated one from the Materials Project"}, "values": {"stable_charges": null, "transition_levels": null}, "ground_state": {"method": "r²SCAN+rVV10", "program": "our DFT code", "energy_above_hull_meV_per_atom": 17, "magnetic_order": "none"}, "notes_on_the_results": {"notes": ["The band edges are HSE06's, by our DFT code, 3.2 eV apart. Aligned by the mean electrostatic potential, HSE06's valence-band top lies 0.54 eV below r²SCAN+rVV10's, and its conduction-band bottom 0.24 eV above r²SCAN+rVV10's, whose gap is 2.41 eV with the supercell's settings. These values leave out spin–orbit coupling, which narrows the ground state's gap by 0.07 eV. Unless it is said below, a deep level stays put while those edges move, so its depth changes by that edge's shift.", "The defect's levels aren't settled, since at a charge of +3 the whole cell rearranged. Started from the same rearrangement, the perfect supercell gains nothing that matters in PBEsol, so the rearrangement is the defect's own, and reaches too far for this cell.", "The study goes on without counting those runs of the defect, so none of the numbers below is settled. As the Fermi level rises through the gap, the defect's charge goes from +3 to +1, then −1. (+3/+1) lies 0.09 eV above the valence-band top and 3.11 eV below the conduction-band bottom. It takes more than one electron at once (negative U), and there the charge +2 lies 1.70 eV higher. (+1/−1) lies 1.15 eV above the valence-band top and 2.04 eV below the conduction-band bottom. It takes more than one electron at once, but there the charge 0 lies 0.07 eV higher, so near that a negative U isn't shown. A missing state could only deepen the acceptor level.", "At a charge of −1, it has 4 O at 1.83 to 2.17 Å and 2 Cl at 2.34 Å, where W had 4 O at 1.75 to 2.12 Å and 2 Cl at 2.30 Å. At a charge of +1, it has 4 O at 1.80 to 2.11 Å and 1 Cl at 2.23 Å, where W had 4 O at 1.75 to 2.12 Å and 2 Cl at 2.30 Å (of which 1 Cl is now 3.88 Å away), and lies 0.4 Å off the site, and one Cl atom has moved 2.3 Å off its site, and two Cl have formed a bond of 1.99 Å. At a charge of +3, it has 4 O at 1.85 to 2.22 Å and 2 Cl at 2.28 to 2.32 Å, where W had 4 O at 1.75 to 2.12 Å and 2 Cl at 2.30 Å, and lies 0.5 Å off the site, and one Cl atom has moved 1.2 Å off its site, and one Cl and one O have formed a bond of 1.71 Å.", "Formation energy, not settled: 1.47 eV with the Fermi level in mid-gap (0.59 eV at the valence-band top and −0.13 eV at the conduction-band bottom), with chemical potentials, counted from the elements at 0 K, of −4.60 eV for Ta and −1.72 eV for W, in equilibrium with solid WOCl₄ from the Materials Project, solid Ta₂O₅ (structure by analogy) and solid W₁₇O₄₇ from the Materials Project. By these energies the crystal can't form from Cl₂ and O₂ at 1000 K and 1 bar (−1.20 eV for Cl and −1.10 eV for O), so the growth that needs the least of those gases is taken, whether or not it is the best. Where the energy is below zero, the defect would form until it had moved the Fermi level.", "At a charge of 0 the defect can capture an electron from the conduction-band bottom, which frees 2.12 eV. Its luminescence isn't settled, since its levels aren't, so these numbers are only for information. The atoms then move, by 8.9 amu^½ Å in mass-weighted distance, and give 1.39 eV to phonons, so the emission peaks at 0.73 eV. Of that relaxation, 0.16 eV is the correction for the cell's size, mostly for the ions' polarisation beyond it. The motion and its forces are only those within the cell. By the forces that set off that motion, the phonons' mean energy is 35 meV, and so the Huang–Rhys factor is 40. That makes the band 0.52 eV wide at half its height in the cold, and 0.68 eV at 300 K. The two states' parabolas cross 0.09 eV up, which is the classical barrier to capture without light. Any error in HSE06's gap passes into these energies. This capture is at the level (0/−1), 1.08 eV above the valence-band top and 2.12 eV below the conduction-band bottom. That isn't among the levels above, since the state at a charge of 0 misses being stable by 0.07 eV where it comes nearest. In that state, with one unpaired electron and 87% of the atoms' spin on two Cl, it has 4 O at 1.81 to 2.15 Å and 2 Cl at 2.29 to 2.57 Å, where W had 4 O at 1.75 to 2.12 Å and 2 Cl at 2.30 Å, and one Cl atom has moved 0.8 Å off its site.", "At a charge of +3 at least one starting structure didn't settle, or rearranged the whole cell, and is left out. Where Ta has a partly filled d or f shell, its levels are less sure, since r²SCAN misplaces such a shell. That near the valence-band top, and at so high a charge, (+3/+1) may not lie in the gap at all, given the error of the correction for the cell's size.", "These further numbers aren't settled. Another state at a charge of +3 isn't counted, since the whole cell rearranged. If it is counted, then by r²SCAN+rVV10's own states, at +3, +2, +1, 0 and −1, (+3/+1) lies 0.35 eV above the valence-band top.", "The remaining notes are on the crystal's structure and ground state.", "The crystal lies 17 meV per atom above another structure of this formula, one from our own calculations in space group Cc."]}, "run_times": {"this_property": ["Our DFT code, r²SCAN single point, 2 runs (10 atoms): 11 s (40 k-points) and 18 s (160 k-points) on 4 vCPUs (AMD EPYC).", "Our DFT code, r²SCAN single point with band energies, 2 runs (10 atoms, 40 k-points): 12 s (bands at 20 k-points) and 24 s (bands at 69 k-points) on 4 vCPUs (AMD EPYC).", "Our DFT code, HSE06 single point with band energies (10 atoms, 54 k-points, bands at 4 k-points): 63 s on 16 vCPUs (AMD EPYC).", "Our DFT code, r²SCAN single point with band energies (10 atoms, 108 k-points, bands at 4 k-points): 10 s on 4 vCPUs (AMD EPYC).", "Our DFT code, r²SCAN DFPT Γ-point phonons, permittivity and Born charges with their ground state (10 atoms, 72 k-points, further k-points of its own for the field's response): 33 s on 16 vCPUs (AMD EPYC).", "pydefect, finite-size charge corrections, 21 runs: 2 to 3 s each on 4 vCPUs (AMD EPYC), summing to 55 s.", "Its runs, timed or not, include those on the perfect crystal, and any on an element, but not those behind its hull of competing phases."]}}